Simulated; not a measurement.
{"formula": "TiNbWIr", "space_group": "F-43m", "property": "plasma frequency and Fermi velocity", "method": {"name": "r²SCAN", "program": "The DFT code and BoltzTraP2 26.3.1", "known_error": "In our tests on 28 metals, its plasma frequencies missed the measured ones by 13% in the median and were mostly too high, most of all in the magnets Fe and FeSn, at 1.7 and 2.6 times the measured."}, "notes": ["BoltzTraP2 interpolated the bands from 13244 irreducible k-points. The sums over the Fermi surface are at 300 K, without spin–orbit coupling. The plasma frequency is Drude's, unscreened. All electrons are taken to have one mean free path λ, which isn't calculated. Correlations that make electrons heavier are left out."], "values": {"plasma_frequency_eV": 3.45, "rms_fermi_velocity_1e5_m_per_s": 5.2, "resistivity_times_mean_free_path_1e-16_ohm_m2": 23.6}, "structure": {"cell": {"a": 6.324}, "sites": [["Ti", "4a", 0, 0, 0], ["Nb", "4b", 0.5, 0.5, 0.5], ["W", "4c", 0.25, 0.25, 0.25], ["Ir", "4d", 0.75, 0.75, 0.75]], "relaxed_in": "r²SCAN", "starting_structure": "a calculated one from the Alexandria database"}, "ground_state": {"method": "r²SCAN", "program": "dft", "energy_above_hull_meV_per_atom": 81, "magnetic_order": "none"}, "notes_on_the_results": {"notes": ["On their own k-mesh, these sums have 0.27 states per eV and atom at the Fermi level.", "The remaining notes are on the crystal's structure and ground state.", "Spin–orbit coupling takes the ground state's density of states at the Fermi level from 0.30 to 0.18 per eV per atom."]}, "run_times": {"this_property": ["r²SCAN single point with band energies, 10 runs (4 atoms, 9×9×9 k-mesh): from 5 s (bands at 56 k-points) to 27 s (bands at 320 k-points) on 4 vCPUs, summing to 3.5 min.", "r²SCAN single point with band energies, 9 runs (4 atoms, 9×9×9 k-mesh): from 13 s (bands at 1,771 k-points) to 27 s (bands at 2,207 k-points) on 16 vCPUs (Intel Xeon), summing to 3.0 min.", "BoltzTraP2, band interpolation and Boltzmann transport, 5 runs (4 atoms, 4 bands): from 6 s (56 irreducible k-points) to 49 s (1,771 irreducible k-points) on 4 vCPUs (AMD EPYC), summing to 79 s.", "BoltzTraP2, band interpolation and Boltzmann transport, 2 runs (4 atoms, 4 bands): 4.0 min (4,735 irreducible k-points) and 33 min (13,244 irreducible k-points) on 32 vCPUs (AMD EPYC).", "Together these used 21 vCPU-hours."]}}